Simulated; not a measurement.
{"formula": "Cs5Br4F", "space_group": "I4", "property": "relaxed structure and formation energy", "method": {"name": "r²SCAN+rVV10", "program": "dft"}, "notes": ["A learned potential took the relaxation's first steps, and DFT finished it. No distortion of lower symmetry was looked for, except any that an order of spins or orbitals brings, so the crystal may be unstable against one.", "The hull is built from a list of measured and predicted phases of these elements, in the same method. Most of those were relaxed by a learned potential and then loosely by DFT, which in a few left the potential's cell as it was.", "A label such as Cs1 counts that element's sites, in the structure's order.", "The formation energy is relative to bcc Cs, solid Br₂ and F₂ molecules.", "Our list of phases has no other structure of this formula, so none was compared.", "The gap of a halide in r²SCAN+rVV10 is typically 25 to 35% too narrow, by our tests."], "structure": {"cell": {"a": 10.933, "c": 7.131}, "sites": [["Cs", "2a", 0, 0, 0], ["Cs", "8c", 0.0901, 0.2648, 0.4429], ["Br", "8c", 0.0859, 0.3042, 0.9402], ["F", "2a", 0, 0, 0.4032]], "relaxed_in": "r²SCAN+rVV10", "before_relaxation": {"source": "a calculated one from the Alexandria database", "space_group": "I4", "cell": {"a": 11.221, "c": 7.351}, "sites": [["Cs", "2a", 0, 0, 0], ["Cs", "8c", 0.0888, 0.2716, 0.44], ["Br", "8c", 0.0922, 0.2999, 0.9371], ["F", "2a", 0, 0, 0.39]]}}, "values": {"formation_energy_eV_per_atom": -2.162, "energy_above_hull_meV_per_atom": 69, "cohesive_energy_eV_per_atom": 3.23, "band_gap_eV": 4.8, "gap_is_direct": true, "least_direct_gap_eV": 4.8, "density_g_per_cm3": 3.91, "volume_Å3_per_atom": 42.61, "magnetic_order": "none", "dimensions_of_bonding": 3, "is_polar": true, "nearest_neighbours_Å": {"Cs–F": 2.88, "Cs–Br": 3.48}, "neighbours": {"Cs1": "1 F at 2.88 Å and 4 Br at 3.48 Å [CsFBr₄ square pyramid]", "Cs2": "1 F at 3.07 Å and 5 Br at 3.53 to 3.70 Å [CsFBr₅ octahedron, angles 81 to 102°]", "Br": "6 Cs at 3.48 to 3.70 Å", "F": "5 Cs (1 at 2.88 and 4 at 3.07 Å)"}, "lowest_mixture_of_other_formulas": [{"formula": "CsBr", "space_group": "Pm-3m", "share_of_atoms": 0.8, "formation_energy_eV_per_atom": -2.06, "structure_is_from": "the Materials Project"}, {"formula": "CsF", "space_group": "Fm-3m", "share_of_atoms": 0.2, "formation_energy_eV_per_atom": -2.919, "structure_is_from": "the Materials Project"}], "energy_above_that_mixture_meV_per_atom": 69}, "notes_on_the_results": {"notes": ["The relaxed crystal is itself among the listed phases, one from Alexandria.", "No moments survive from a start with parallel spins.", "The band gap is direct, at Γ. The valence bands are as high at a point near k = (0, 0, 0.13), to within 0.01 eV. Here k is in the reciprocal axes of the conventional cell."], "on_the_method": {"known_error": "On compounds with a large volume per atom in our tests, it missed measured formation enthalpies by 0.06 eV per atom and volumes by 1.7% on average. Its competing phases and elements may have used any of our builds. Put on one zero, their energies agreed within 0.13 meV per atom in nine of ten, but about one magnetic run in fifty ended in another state."}}, "run_times": {"relaxation_and_ground_state": ["The learned potential PET-MAD, first guess at the structure, which DFT may not use (10 atoms): 12 s on 4 vCPUs (AMD EPYC).", "r²SCAN+rVV10 single point (10 atoms, 24 k-points, spin-polarised): 33 s on 4 vCPUs (Intel Xeon).", "r²SCAN+rVV10 relaxation (10 atoms, 24 k-points, 5 steps): 41 s on 4 vCPUs (Intel Xeon).", "r²SCAN+rVV10 relaxation (10 atoms, 96 k-points, 2 steps): 13 s on 16 vCPUs (Intel Xeon).", "r²SCAN+rVV10 single point with band energies (10 atoms, 32 k-points, bands at 37 k-points): 10 s on 16 vCPUs (Intel Xeon).", "r²SCAN+rVV10 single point with band energies, 2 runs (10 atoms, 32 k-points): 25 s (bands at 15 k-points) and 30 s (bands at 19 k-points) on 4 vCPUs (Intel Xeon).", "Together these used 16 vCPU-minutes."]}}